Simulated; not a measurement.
{"material": "amorphous Ta₈₄W₁₆ oxide", "nominal_atomic_percent": {"O": 72.07, "Ta": 23.46, "W": 4.47}, "how_its_cells_were_made": "The learned potential PET-MAD-S 1.6 cooled 6 melts of about 102 atoms (starting temperature 4000 to 4400 K) at 88 to 98 K/ps, with its pressure corrected to DFT's, to 45% of their starting temperature, and then to 300 K in a few ps. VASP, in r²SCAN+rVV10 without spin, then relaxed each glass's atoms and volume at 0 K. Springs kept the hot anions from pairing. So fast a quench leaves more disorder than a real glass has, and the composition may really crystallise or unmix.", "cell": "Number 1 of 6. One cell's values scatter about the glass's.", "atoms_in_the_cell": {"O": 72, "Ta": 24, "W": 4}, "structure": {"method": "A learned potential's quench, last relaxed in r²SCAN+rVV10 by our DFT code.", "cubic_cell_side_angstrom": 11.389, "positions_angstrom": {"O": [[5.06, 10.75, 11.01], [6.0, 1.25, 7.81], [5.51, 5.69, 10.46], [8.73, 6.4, 6.36], [3.31, 8.88, 9.01], [0.91, 10.71, 4.37], [9.81, 6.64, 3.91], [0.85, 4.45, 5.86], [2.67, 7.72, 6.26], [3.93, 7.84, 0.0], [10.23, 0.17, 0.5], [5.16, 2.0, 5.26], [10.24, 1.2, 3.39], [5.05, 7.72, 4.94], [2.89, 9.94, 1.2], [3.63, 3.25, 7.16], [1.49, 6.5, 3.92], [11.15, 4.53, 3.1], [6.58, 3.95, 0.79], [9.44, 5.58, 1.54], [9.6, 10.0, 3.76], [2.84, 8.87, 3.79], [9.54, 4.06, 5.4], [10.06, 7.4, 8.63], [0.75, 2.74, 1.68], [10.47, 1.45, 9.49], [3.53, 5.29, 5.15], [7.84, 0.56, 10.83], [7.31, 5.18, 3.31], [6.55, 6.97, 1.27], [1.4, 6.72, 8.6], [6.72, 9.71, 1.09], [7.57, 5.7, 8.57], [10.58, 4.97, 10.67], [8.36, 8.87, 6.2], [10.75, 9.74, 6.54], [5.83, 1.48, 2.28], [4.04, 6.63, 2.6], [1.44, 1.13, 7.94], [3.99, 4.64, 0.73], [7.5, 7.97, 3.88], [8.52, 11.12, 8.29], [6.33, 8.19, 9.94], [6.55, 10.18, 4.08], [10.75, 1.35, 5.77], [4.17, 6.22, 8.25], [1.31, 2.03, 10.75], [7.91, 2.41, 6.55], [9.83, 2.77, 1.05], [3.46, 0.07, 3.39], [1.01, 0.27, 1.98], [6.21, 7.7, 7.21], [6.17, 10.31, 6.56], [0.63, 8.98, 2.28], [7.94, 0.18, 2.04], [1.32, 4.86, 0.68], [8.73, 8.32, 1.69], [11.26, 7.07, 6.01], [8.52, 0.31, 5.39], [9.5, 4.32, 8.23], [11.23, 10.51, 9.54], [5.66, 1.85, 11.1], [8.43, 6.68, 10.78], [3.3, 2.25, 1.74], [4.99, 3.7, 3.28], [2.63, 2.6, 4.35], [5.81, 3.61, 8.82], [3.46, 3.2, 10.24], [6.42, 4.48, 6.38], [2.31, 11.03, 10.16], [8.85, 9.45, 10.5], [8.01, 2.56, 3.58]], "Ta": [[7.67, 8.34, 11.37], [6.01, 6.75, 8.78], [10.61, 10.93, 5.1], [6.57, 8.73, 5.48], [9.49, 11.28, 10.0], [0.0, 5.68, 4.57], [2.42, 3.3, 0.49], [4.78, 6.43, 0.84], [7.92, 9.88, 2.83], [3.39, 7.1, 4.3], [8.38, 6.62, 2.74], [10.88, 4.38, 1.18], [7.36, 0.28, 6.97], [3.53, 9.77, 10.86], [9.16, 2.2, 5.02], [9.92, 7.98, 6.83], [2.59, 3.82, 5.69], [5.26, 3.63, 10.61], [9.47, 5.81, 9.49], [5.5, 2.88, 6.94], [6.46, 0.38, 0.67], [4.19, 1.72, 3.43], [6.64, 3.53, 2.6], [8.3, 4.68, 6.79]], "W": [[1.85, 10.06, 2.8], [2.83, 7.43, 8.01], [0.89, 0.74, 9.5], [10.93, 1.3, 1.72]]}}, "density": {"method": "The volume that VASP's r²SCAN+rVV10 gave after the learned potential's quench.", "known_error": "It was 4% from the measured density (root mean square) in 45 oxide glasses and dense films.", "g_per_cm3": 7.0}, "thermal_conductivity": {"method": "Calculated by the harmonic theory of Allen and Feldman, in r²SCAN+rVV10 without spin, by our plane-wave PAW DFT code. That relaxed the cell's atoms again at its volume, to 0.003 eV/Å, and found its force constants by perturbation theory, at 500 eV and Γ. They were interpolated to 4×4×4 wavevectors, with the long-ranged forces of the Born charges. A mode's diffusivity sums its couplings to the others by the heat flux, and we gave that sum's delta function a Gaussian's standard deviation of 1.1 meV, which is four spacings of the lower half of the modes. The modes have Bose–Einstein statistics, and the structure is frozen at every temperature. Anharmonicity, the long free paths of sound waves, any electrons' heat and a film's interfaces are left out.", "known_error": "It usually reads low, and it failed its check on films. For about 55 bulk oxide glasses at room temperature, it gave a median 0.8 of the measured value, and 0.65 to 1.1 for eight in ten. About a quarter of those were measured as diffusivities, which we multiplied by our own heat capacities. For 19 oxide and nitride films the median was 0.8 too, but that range was 0.5 to 1.6, and it predicted the changes between one laboratory's films no better than assuming none. In–Zn and In–Ga–Zn oxides read 0.45 to 0.75, and no oxide of Hf or Zr could be checked. Other temperatures are nearly unchecked, and the cold values can be much lower still, as Si₃N₄'s was at 100 K.", "cautions": ["Some of these results are doubtful; see the notes after them."], "at_300_k_w_per_m_k": 0.597, "along_x_y_and_z_at_300_k_w_per_m_k": [0.568, 0.581, 0.642], "by_temperature_w_per_m_k": {"100 K": 0.332, "150 K": 0.437, "200 K": 0.508, "250 K": 0.559, "300 K": 0.597, "400 K": 0.647, "500 K": 0.676, "600 K": 0.695}, "notes_on_the_results": {"cautions": ["In this cell, some interpolated modes away from Γ are imaginary, and are left out."]}}, "dielectric_response": {"method": "Perturbation theory in r²SCAN+rVV10 by our DFT code, on a shifted 2×2×2 mesh, with the ions' part from the harmonic modes at Γ. One soft mode can dominate that part in a cell.", "known_error": "These weren't themselves checked against measurements. In 356 oxide cells both constants were a median 2% above those of a method in VASP, whose static constant erred by about 25% against measured oxides. That one was 1.6 to 1.8 times too high for five of nine films with much La or Zr, and only 0.4 to 0.6 of the four highest measured constants, those of Nb₂O₅, SrTa₂O₆, LaLuO₃ and a bismuth borate.", "electronic_dielectric_constant": 4.07, "static_dielectric_constant": 16.6, "mean_born_charges_e": {"O": -2.39, "Ta": 6.2, "W": 5.79}}, "run_times": ["r²SCAN+rVV10 relaxation, perturbation theory with a field and Allen–Feldman sums in our DFT code (100 atoms): 592 s on 16 vCPUs (AMD EPYC)."]}